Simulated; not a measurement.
{"formula": "K4CaU3S12", "space_group": "Im-3m", "property": "electric field gradients and quadrupole couplings", "method": {"name": "r²SCAN+rVV10", "program": "dft", "known_error": "In our tests on 74 crystals, 83 quadrupole couplings of various elements lay typically 10% from the measured ones, and within 25% four times in five, though small ones can be far off."}, "notes": ["The gradients are for atoms at rest. Vzz is the tensor's principal value of largest size. A coupling is the size of eQVzz/h, for the isotope's tabulated quadrupole moment Q (Stone, IAEA, INDC(NDS)-0833, 2021). A site's number counts its element's sites in the structure's order.", "Spin–orbit coupling is left out, which can move the gradients at and beside U. In our tests it moved some heavy elements' by next to nothing, and Bi's in Bi₂Se₃ by over half.", "The remaining notes are on the crystal's structure and ground state.", "The ground state's two gaps alone don't show whether spin–orbit coupling has inverted the bands.", "With spin–orbit coupling a gap in r²SCAN+rVV10 is usually too narrow, unless the bands are inverted, so it needn't be nearer the real one than the gap without."], "caution": "The crystal's structure or ground state is in some doubt; see the notes after the results.", "values": {"sites": {"K": {"Vzz_1e21_V_per_m2": 0.118, "asymmetry": 0.0, "Vzz_axis": "along ⟨111⟩", "isotope": "39K", "quadrupole_coupling_size_MHz": 0.173, "highest_NQR_line_MHz": 0.086}, "Ca": {"Vzz_1e21_V_per_m2": 0.0}, "U": {"Vzz_1e21_V_per_m2": null}, "S1": {"Vzz_1e21_V_per_m2": -0.104, "asymmetry": 0.0, "isotope": "33S", "quadrupole_coupling_size_MHz": 0.175, "highest_NQR_line_MHz": 0.088}, "S2": {"Vzz_1e21_V_per_m2": -1.89, "asymmetry": 0.0, "isotope": "33S", "quadrupole_coupling_size_MHz": 3.16, "highest_NQR_line_MHz": 1.58}}}, "structure": {"cell": {"a": 10.315}, "sites": [["K", "8c", 0.25, 0.25, 0.25], ["Ca", "2a", 0, 0, 0], ["U", "6b", 0, 0.5, 0.5], ["S", "12d", 0.25, 0, 0.5], ["S", "12e", 0.2639, 0, 0]], "relaxed_in": "r²SCAN+rVV10", "starting_structure": "a calculated one from the Alexandria database"}, "ground_state": {"method": "r²SCAN+rVV10", "program": "dft", "energy_above_hull_meV_per_atom": 94, "magnetic_order": "none"}, "notes_on_the_results": {"notes": ["In 10²¹ V/m², Vzz comes out as −15.0 (asymmetry 0.00) at U. That isn't given as a value, since the f shell may be partly filled, and this calculation can't be relied on for which of its orbitals are filled.", "Among the atoms of K, Vzz lies along 4 different directions.", "The remaining notes are on the crystal's structure and ground state.", "At its size, the gap in r²SCAN+rVV10 is typically 20 to 40% too narrow, by our tests, and can be under half the real one."]}, "run_times": {"this_property": ["r²SCAN+rVV10 single point with electric field gradients (20 atoms, 5×5×5 k-mesh): 58 s on 4 vCPUs (Intel Xeon)."]}}